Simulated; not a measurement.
{"formula": "CeScSb", "space_group": "I4/mmm", "property": "orbital make-up of the electronic states", "method": {"name": "r²SCAN+rVV10, with Löwdin's projections of the states", "program": "our DFT code", "known_error": "In our tests on 61 crystals, our DFT code and VASP agreed within 0.05 eV on a centre and 1 point on a share nine times in ten, but another choice of orbitals often changes a share by 10 to 60% of itself, and typically moves a centre by 0.1 eV, or by 0.3 for an early metal's d and 0.7 for a metal's p."}, "notes": ["Our DFT code projects the states on free atoms' orbitals, made orthogonal by Löwdin's method, and our own script averages over energy, so counts and shares are approximate.", "A shell's centre is the mean energy of the middle 80% of its filled states, over all its element's atoms, and its marks are the means around their 10% and 90% points. Its count includes its share of the bonds, so a formally empty shell has one too.", "Energies are from the Fermi level, and states are counted down to −12 eV, or −17 for Ce 5d, Sc 3d, Sb 5s and Sb 5p. A shell may have gaps between its marks, so its centre is a mean and needn't be a level. Weight in a distant band can pull a mark far out, and the centre too.", "Densities of states are of both spins, and are converged to about 5%, except beside narrow peaks and in dips. Those at the Fermi level are averaged over about 0.1 eV, so beside a steep edge they take in its tail.", "The rest of the states lies in shells that aren't named, such as most elements' outer s, or in no orbital, as between the atoms. Most metals' empty p shells aren't projected on, so their neighbours' counts and shares take in part of that weight.", "The d shells of Ce and Sc are wide enough to take in part of the neighbours' states, so their weight in the filled states and at the Fermi level can be too high.", "These states are calculated without spin–orbit coupling, which would split Ce 4f and Sb 5p.", "The remaining notes are on the crystal's structure and ground state.", "r²SCAN leaves the 4f electron of trivalent Ce at the Fermi level, which can make an insulator a metal. A partly filled 4f shell has several states in r²SCAN, and a calculation can end in one that is up to 0.1 eV per atom above the lowest.", "r²SCAN+rVV10 can give a metal moments that are too large, or that the real one lacks, and can choose the wrong order."], "caution": "The crystal's structure or ground state is in some doubt; see the notes after the results.", "structure": {"cell": {"a": 4.446, "c": 16.945}, "sites": [["Ce", "4e", 0, 0, 0.1787], ["Sc", "4c", 0, 0.5, 0], ["Sb", "4e", 0, 0, 0.3768]], "relaxed_in": "r²SCAN+rVV10", "starting_structure": "a calculated one from the Materials Project"}, "values": {"filled_shells": {"Ce 5d": {"electrons_per_atom": 2.2, "centre_eV": -2.03, "lower_mark_eV": null, "upper_mark_eV": -0.4}, "Ce 4f": {"electrons_per_atom": 1.2, "centre_eV": -0.48, "lower_mark_eV": -1.3, "upper_mark_eV": -0.2}, "Sc 3d": {"electrons_per_atom": 1.9, "centre_eV": -1.35, "lower_mark_eV": -4.4, "upper_mark_eV": -0.2}, "Sb 5s": {"electrons_per_atom": 1.5, "centre_eV": -9.79, "lower_mark_eV": -10.2, "upper_mark_eV": -8.9}, "Sb 5p": {"electrons_per_atom": 3.8, "centre_eV": -3.05, "lower_mark_eV": -4.2, "upper_mark_eV": -2.1}}, "states_at_the_fermi_level_per_eV_per_atom": 0.66, "mean_states_per_eV_per_atom_in_ranges_from_the_fermi_level": {"−1.5 to 0 eV": 0.86, "−0.3 to 0 eV": 0.83, "0 to 0.3 eV": 0.96, "0 to 1.5 eV": 2.3}, "shares_at_the_fermi_level_percent": {"Sc 3d": 40, "Ce 5d": 29, "Ce 4f": 19, "Sb 5p": 3, "the rest": 9}, "states_at_the_fermi_level_per_eV_per_atom_of_its_element": {"Ce 5d": 0.57, "Ce 4f": 0.38, "Sc 3d": 0.8, "Sb 5s": 0.006, "Sb 5p": 0.053}}, "ground_state": {"method": "r²SCAN+rVV10", "program": "our DFT code", "energy_above_hull_meV_per_atom": 0, "magnetic_order": "ferromagnetic"}, "notes_on_the_results": {"notes": ["Part of Ce 5d lies far down, among the s bands, which pull its lower mark down to −6.1 eV, so that isn't given as a value.", "Within 1.5 eV of the Fermi level the density of states, per eV and atom and averaged over about 0.1 eV, is highest (4.30) at the upper end of that range. Within 1.5 eV of the Fermi level it is lowest (0.39) at the lower end of that range.", "The remaining notes are on the crystal's structure and ground state.", "An estimate puts this formula's other structure higher. It rests on a stored DFT result in our DFT code's r²SCAN, shifted by a fit to the scale of our DFT code's r²SCAN+rVV10. Only the shift depends on a structure that a learned potential relaxed.", "A further run with spin–orbit coupling ended with markedly other moments than the ground state's, which may or may not be the coupling's doing."]}, "run_times": {"this_property": ["Our DFT code, r²SCAN+rVV10 single point with density of states (6 atoms, 8×8×8 k-mesh, 15×15×15 k-mesh for the density of states, spin-polarised): 51 s on 16 vCPUs (AMD EPYC)."]}}